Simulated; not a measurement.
{"formula": "RbBeTiTe3", "space_group": "P2_1/m", "property": "Bader charges", "method": {"name": "r²SCAN+rVV10, with Bader's analysis of the density", "program": "our DFT code", "known_error": "In our tests on over 100 crystals, our DFT code's and VASP's mean charges of an element differed by 0.01 e in the median, and by about 0.3 e at most, in perchlorates, where our DFT code's match a calculation with all the electrons."}, "notes": ["Sites are numbered by element in the order of the structure's list, and are given only where an element's atoms differ by 0.05 e or more.", "A Bader charge is not an oxidation state: in a salt it's usually smaller, and in an alloy it also counts how the atoms share the space.", "Our own script averages the atoms' charges, and gives any maximum of the density on a bond between two like atoms of a non-metal or metalloid to those atoms.", "Electrons between the atoms, as in an electride, count as an atom's unless the density has a maximum there.", "The values leave out spin–orbit coupling.", "The remaining notes are on the crystal's structure and ground state.", "r²SCAN+rVV10 can give a metal moments that are too large, or that the real one lacks, and can choose the wrong order."], "caution": "The crystal's structure or ground state is in some doubt; see the notes after the results.", "values": {"mean_charges_e": {"Rb": 0.79, "Be": 1.55, "Ti": 1.44, "Te": -1.26}, "charges_of_unlike_sites_e": {"Te1": -1.24, "Te2": -1.05, "Te3": -1.49}, "mean_basin_volumes_Å3": {"Rb": 28.6, "Be": 3.0, "Ti": 12.0, "Te": 44.2}}, "structure": {"cell": {"a": 9.787, "b": 4.022, "c": 10.019, "beta": 113.42}, "sites": [["Rb", "2e", 0.1943, 0.25, 0.2372], ["Be", "2e", 0.0773, 0.25, 0.596], ["Ti", "2e", 0.6417, 0.25, 0.1229], ["Te", "2e", 0.1423, 0.25, 0.8563], ["Te", "2e", 0.5296, 0.25, 0.8255], ["Te", "2e", 0.8008, 0.25, 0.4556]], "relaxed_in": "r²SCAN+rVV10", "starting_structure": "a calculated one from the Alexandria database"}, "ground_state": {"method": "r²SCAN+rVV10", "program": "our DFT code", "energy_above_hull_meV_per_atom": 24, "magnetic_order": "ferromagnetic", "kind_of_order_is_decided_in_this_method": false}, "notes_on_the_results": {"notes": ["The basins leave out 3% of the cell, where the density is under 0.001 electrons per bohr³.", "The remaining notes are on the crystal's structure and ground state.", "The magnetic order is undecided, since the lowest states are too close to rank with confidence.", "The ground state's bands, in r²SCAN+rVV10, touch or overlap only slightly, and that functional can close a real gap."]}, "run_times": {"this_property": ["Our DFT code, r²SCAN+rVV10 single point with Bader charges (12 atoms, 280 k-points, spin-polarised): 73 s on 16 vCPUs (Intel Xeon)."]}}